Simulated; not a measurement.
{"formula": "BaSrZnWO6", "space_group": "F-43m", "property": "elastic stiffness", "method": {"name": "r²SCAN, from the stresses under strains of about 1% with the atoms relaxed, at 0 K", "program": "dft", "known_error": "In our tests of r²SCAN on semiconductors and insulators without moments, the bulk modulus was typically 6% from the measured one (167 crystals), and the shear modulus 4%, mostly too high (57)."}, "notes": ["The constants are the independent ones, in Voigt's notation.", "The first three moduli are a polycrystal's, as Hill's means of Reuss's and Voigt's bounds, and they give the sound speeds and the Debye temperature. The hydrostatic bulk modulus is a single crystal's, in the limit of zero pressure. The minimum conductivity is Cahill's estimate of what vibrations alone would carry in the same solid fully disordered, at high temperature, and isn't the crystal's.", "An elastically stable crystal can still have unstable vibrations.", "The values leave out spin–orbit coupling.", "The remaining notes are on the crystal's structure and ground state.", "In a wide-gap oxide of Ti, V, Nb, Ta, Mo or W, the gap in r²SCAN is typically 0 to 15% below the measured edge of absorption, by our tests."], "values": {"bulk_modulus_GPa": 148, "shear_modulus_GPa": 67.5, "young_modulus_GPa": 176, "poisson_ratio": 0.3, "elastically_stable": true, "elastic_constants_GPa": {"C11": 211, "C12": 116, "C44": 85.6}, "density_g_per_cm3": 7.29, "hydrostatic_bulk_modulus_GPa": 148, "bulk_modulus_bounds_GPa": [148, 148], "shear_modulus_bounds_GPa": [64.7, 70.3], "universal_anisotropy_index": 0.43, "bulk_over_shear_modulus": 2.18, "young_moduli_along_x_y_z_GPa": [128, 128, 128], "linear_compressibilities_along_x_y_z_per_TPa": [2.26, 2.26, 2.26], "longitudinal_sound_speed_km_per_s": 5.71, "transverse_sound_speed_km_per_s": 3.04, "mean_sound_speed_km_per_s": 3.4, "debye_temperature_K": 431, "minimum_lattice_thermal_conductivity_W_per_m_K": 1.2}, "structure": {"cell": {"a": 8.039}, "sites": [["Ba", "4a", 0, 0, 0], ["Sr", "4b", 0.5, 0.5, 0.5], ["Zn", "4c", 0.25, 0.25, 0.25], ["W", "4d", 0.75, 0.75, 0.75], ["O", "24g", 0.5111, 0.25, 0.25]], "relaxed_in": "r²SCAN", "starting_structure": "a calculated one from the Materials Project"}, "ground_state": {"method": "r²SCAN", "program": "dft", "energy_above_hull_meV_per_atom": 13, "magnetic_order": "none"}, "run_times": {"this_property": ["r²SCAN relaxation in a fixed cell for the elastic constants, 3 runs (10 atoms, 5×5×5 k-mesh): from 10 s (1 step) to 37 s (6 steps) on 4 vCPUs (AMD EPYC), summing to 84 s."]}}